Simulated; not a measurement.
{"material": "amorphous La₂Si₂O₇", "defect": "Si vacancy", "method": "These results are calculated by density functional theory, in the hybrid HSE06 unless a key names another functional. The film is modelled by 6 periodic cells, with no surface, which were chosen from 8 for a low energy, a wide gap and few dangling bonds. First the learned potential PET-MAD-S 1.6 quenched them from the melt at about 70 K/ps, with springs to keep hot anions from pairing. r²SCAN then aged each by keeping whichever of over 100 local disturbances lowered it, and r²SCAN+rVV10 relaxed it to zero stress. Plain r²SCAN then relaxed its atoms once more. Each site is a random Si atom of a cell. The film only relaxes about the defect, and isn't melted or annealed with it. The search can move the defect by a bond or more, and to another place at each charge. Our plane-wave PAW DFT code relaxed each charge at fixed volume and spin, first in r²SCAN (500 eV) from distorted starts and from the neighbouring charges' structures, and then in HSE06 (450 eV) from the best of those, at Γ. Spin–orbit coupling and zero-point motion are left out. Charged cells have Kumagai and Oba's correction, and vertical levels that of Gake et al., both in our own code, with the film's dielectric constants from perturbation theory in r²SCAN, at Γ in one to three of its cells.", "known_error": "In our tests, mostly on vacancies, H and main-group guests in oxides and nitrides, a site's thermodynamic level in HSE06 moved by 0.05 eV in VASP at the same structures (root mean square), by 0.2 in a cell four times as large, and by 0.2 with 60% more starts, which moved a mean of six sites by 0.1. Most hardly moved, and a few by 1 eV or more. Those starts moved HSE06's vertical levels by 0.4 eV, and formation energies in both HSE06 and r²SCAN by 0.2, apart from two sites in Si₃N₄. Where we compared them, HSE06's gaps of such cells lay from about 1.5 eV under measured ones (SiO₂ and AlN) to about 1 over (Nb₂O₅), so whether a level near an edge is in a real film's gap isn't settled.", "check_against_measurements": "In HSE06, eleven vertical levels in amorphous oxides were 0.9 eV from measured absorption, photoemission and detrapping energies (root mean square), which misses our bar of 0.6, though an absorption also has the attraction that these leave out. The error in a change was 1.2 eV, against 2.1 for predicting none. HSE06's thermodynamic levels in two silicate glasses failed against redox potentials in melts: under 80% of pairs were in order, and changes were worse than predicting none. A melt compensates each charge and these cells don't, and the errors follow the defect's charge, by about 1 eV for each unit.", "definitions": "A level is the Fermi level at which two relaxed charges are equal in energy, whatever barrier lies between them. A vertical level keeps the atoms of its first charge, and has no attraction between electron and hole. Each method's edges are its own highest filled and lowest empty levels of the same cell with nothing added. They can be tail states, and they and the film's own traps can lie on the miscoordinated atoms that a fast quench leaves. U is the level at which a charge gains an electron less that at which it loses one. It is given only at sites where every carrier is on or beside the defect, so its mean needn't be the difference of the mean levels. A carrier counts as spread if under about half of it lies in a sphere of 15 atoms' volume. So small a cell can't hold a shallow, hydrogen-like state. A state with no unpaired electron is spin-restricted. Each method has its own state of each charge, which is the lowest that it found, except that one with a spread carrier has to be 0.7 eV lower to count, and one with a carrier trapped elsewhere 0.5 eV. Charges that weren't tried can be lower, as the film itself can trap further carriers. A bond is any contact within 0.45 Å of the covalent radii's sum that no third atom bridges at over 80°. Formation energies have the Fermi level at the method's own valence edge, and exchange atoms with Si. They leave out what the glass itself gained, where undoing the defect shows a gain. An atom's spin or share is that in its Voronoi cell.", "charges_tried": ["−2", "−3", "−4"], "site": "4 of 6", "place_angstrom": [5.27, 7.3, 8.23], "bonds_of_the_Si_that_was_there_in_r2scan": "O at 1.61, O at 1.62, O at 1.64, O at 1.69 Å", "the_host_cells_atoms_by_number_of_bonds_in_r2scan": {"La": {"7": 9, "8": 11}, "O": {"2": 6, "3": 37, "4": 27}, "Si": {"4": 20}}, "structure_before_relaxing_made_from_the_r2scan_host": {"lattice_angstrom": [[11.594, 0.433, 0.045], [0.423, 11.785, 0.27], [0.039, 0.266, 11.547]], "positions_angstrom": {"La1": [11.69, 1.93, 10.13], "La2": [5.4, 6.69, 3.81], "La3": [5.54, 3.78, 9.03], "La4": [1.68, 7.11, 2.46], "La5": [2.42, 5.55, 10.55], "La6": [10.77, 10.12, 4.49], "La7": [8.14, 5.8, 6.64], "La8": [7.86, 1.91, 0.59], "La9": [6.94, 9.87, 1.71], "La10": [2.31, 8.51, 5.87], "La11": [8.22, 9.17, 9.61], "La12": [11.23, 7.42, 8.13], "La13": [4.3, 11.31, -0.35], "La14": [8.88, 5.69, 10.52], "La15": [5.72, 9.76, 6.34], "La16": [11.24, 1.86, 6.17], "La17": [9.52, 6.13, 2.95], "La18": [7.69, 0.69, 6.08], "La19": [2.5, 3.75, 3.77], "La20": [3.79, 1.37, 6.9], "O21": [11.83, 5.57, 4.06], "O22": [1.17, 5.06, 8.59], "O23": [5.04, 6.18, 0.65], "O24": [7.42, 1.89, 9.53], "O25": [5.51, 12.78, 9.32], "O26": [6.96, 2.61, 4.5], "O27": [6.04, 2.8, 6.89], "O28": [5.96, 5.86, 8.06], "O29": [0.39, 9.15, 11.38], "O30": [3.55, 8.46, 3.29], "O31": [6.94, 7.68, 5.48], "O32": [5.33, 1.5, 0.43], "O33": [8.02, 8.3, 3.1], "O34": [1.81, 0.94, 11.66], "O35": [9.4, 1.95, 4.73], "O36": [0.67, 3.67, 10.91], "O37": [2.05, 1.39, 5.09], "O38": [5.17, 3.83, 1.8], "O39": [0.91, 8.43, 4.11], "O40": [6.08, 4.99, 5.26], "O41": [8.93, 7.01, 8.53], "O42": [1.37, 4.0, 6.07], "O43": [10.89, 7.77, 1.8], "O44": [10.59, 5.49, 6.58], "O45": [0.71, 11.15, 8.43], "O46": [10.34, 11.55, 6.72], "O47": [8.82, 4.54, 4.57], "O48": [3.11, 2.29, 1.72], "O49": [8.54, 3.02, 2.39], "O50": [0.53, 2.5, 1.81], "O51": [6.31, 8.57, 8.31], "O52": [4.29, 7.69, 7.0], "O53": [1.46, 4.9, 1.29], "O54": [5.73, 9.53, 3.85], "O55": [9.49, 2.04, 7.83], "O56": [4.49, 10.74, 1.95], "O57": [4.0, 3.8, 10.99], "O58": [3.32, 5.77, 3.69], "O59": [3.26, 3.56, 8.01], "O60": [9.45, 9.68, 0.51], "O61": [6.91, 4.52, 11.41], "O62": [11.02, 10.83, 2.35], "O63": [8.01, 4.22, 8.55], "O64": [0.96, 11.17, 5.2], "O65": [8.16, 10.04, 5.28], "O66": [7.0, 11.34, 10.95], "O67": [2.44, 0.51, 9.03], "O68": [9.53, 3.19, 10.31], "O69": [7.12, 7.39, 10.9], "O70": [3.52, 10.73, 4.56], "O71": [10.12, 7.74, 10.82], "O72": [5.87, 11.94, 6.24], "O73": [5.31, 8.88, 0.04], "O74": [7.66, 11.35, 8.43], "O75": [1.63, 0.33, 2.7], "O76": [1.45, 7.59, 9.46], "O77": [4.32, 2.97, 4.97], "O78": [2.56, 7.76, 11.76], "O79": [3.18, 10.48, 7.41], "O80": [0.26, 9.03, 6.87], "O81": [9.88, 0.77, 11.46], "O82": [1.09, 6.57, 6.18], "O83": [2.54, 9.91, 10.04], "O84": [10.27, 9.83, 8.85], "O85": [8.49, 11.58, 1.96], "O86": [7.05, 5.7, 2.22], "O87": [4.61, 7.21, 9.77], "O88": [10.37, 4.9, 1.03], "O89": [0.79, 2.45, 7.99], "O90": [9.53, 7.72, 5.08], "Si91": [0.27, 3.86, 0.87], "Si92": [10.62, 8.49, 0.39], "Si93": [7.01, 12.23, 9.6], "Si94": [9.93, 11.14, 1.26], "Si95": [1.67, 3.8, 7.73], "Si96": [8.14, 8.49, 4.73], "Si97": [11.13, 10.62, 7.77], "Si98": [1.75, 8.6, 10.66], "Si99": [2.35, 10.9, 8.71], "Si100": [4.25, 9.9, 3.3], "Si101": [8.48, 3.08, 3.99], "Si102": [5.8, 3.42, 5.39], "Si103": [6.13, 5.0, 1.11], "Si104": [5.52, 7.63, 11.11], "Si105": [1.83, 0.02, 4.26], "Si106": [8.7, 2.83, 8.96], "Si107": [11.91, 5.7, 5.68], "Si108": [1.73, 1.4, 1.53], "Si109": [4.41, 2.76, 0.8]}}, "gap_in_hse06_ev": 5.71, "gap_in_r2scan_ev": 4.49, "levels": [{"charges": "−2/−3", "above_valence_edge_in_hse06_ev": 3.14, "below_conduction_edge_in_hse06_ev": 2.57, "above_valence_edge_in_r2scan_ev": 2.34}, {"charges": "−3/−4", "above_valence_edge_in_hse06_ev": 2.51, "below_conduction_edge_in_hse06_ev": 3.2, "above_valence_edge_in_r2scan_ev": 1.69}, {"charges": "−2/−4", "above_valence_edge_in_hse06_ev": 2.82, "below_conduction_edge_in_hse06_ev": 2.89, "above_valence_edge_in_r2scan_ev": 2.02}], "vertical_levels": [{"from_charge": "−3", "to_charge": "−4", "above_valence_edge_in_hse06_ev": 4.54, "below_conduction_edge_in_hse06_ev": 1.18}, {"from_charge": "−4", "to_charge": "−3", "above_valence_edge_in_hse06_ev": 0.81, "below_conduction_edge_in_hse06_ev": 4.9}], "u_by_charge_in_hse06_ev": {"−3": -0.63}, "states_in_hse06": [{"charge": "−2", "unpaired_electrons": 0, "carriers": "on or beside the defect", "lowest_of_the_charges_tried_at_fermi_levels": "below 2.82 eV", "formation_energy_in_r2scan_ev": 13.21, "correction_included_in_hse06_ev": 0.68, "new_bonds_between_anions": ["O28–O51 at 1.41 Å"], "other_minima": [{"uncorrected_energy_over_this_in_hse06_ev": 0.61, "unpaired_electrons": 0}], "unpaired_electrons_tried_in_either_method": [0, 2], "starts": {"HSE06": 2, "r²SCAN": 21}, "largest_force_ev_per_angstrom": 0.038, "relaxed_positions_of_atoms_that_moved_over_0.15_angstrom": {"La2": [5.23, 6.85, 4.11], "La3": [5.29, 4.83, 8.58], "La6": [10.75, 10.55, 4.42], "La7": [8.29, 5.92, 6.67], "La8": [7.72, 1.72, 0.35], "La10": [2.19, 8.74, 5.78], "La11": [8.22, 8.93, 9.73], "La13": [4.27, 11.47, -0.3], "La14": [9.04, 5.47, 10.57], "La15": [5.72, 9.49, 6.56], "La16": [10.92, 2.32, 5.97], "La17": [9.58, 6.01, 3.09], "La18": [7.58, 0.6, 6.2], "O23": [5.56, 6.25, 1.15], "O24": [7.45, 1.58, 9.18], "O25": [5.43, 12.37, 9.27], "O26": [7.1, 2.66, 4.71], "O27": [5.92, 2.65, 7.02], "O28": [6.31, 6.75, 7.95], "O30": [3.47, 8.54, 3.17], "O35": [9.25, 1.29, 4.51], "O36": [0.46, 3.64, 10.91], "O37": [2.21, 1.53, 5.04], "O39": [0.79, 8.66, 4.04], "O40": [6.15, 4.98, 5.83], "O41": [9.12, 6.87, 8.55], "O45": [0.71, 10.97, 8.73], "O46": [10.34, 11.91, 7.15], "O47": [9.5, 3.85, 4.42], "O49": [8.31, 2.53, 2.32], "O51": [6.49, 8.1, 8.34], "O52": [4.29, 7.91, 5.88], "O55": [8.99, 2.64, 7.25], "O61": [7.25, 4.46, 11.87], "O63": [7.56, 4.29, 8.74], "O64": [0.92, 11.47, 5.23], "O65": [8.44, 10.01, 5.22], "O68": [9.42, 3.05, 9.93], "O69": [7.34, 7.0, 10.85], "O71": [10.27, 7.61, 10.79], "O72": [5.83, 11.79, 6.27], "O73": [5.71, 8.62, -0.09], "O74": [7.48, 10.92, 8.43], "O76": [1.58, 7.68, 9.48], "O77": [4.47, 3.09, 4.94], "O79": [3.15, 10.35, 7.56], "O80": [0.09, 9.2, 6.82], "O81": [9.85, 0.68, 11.31], "O83": [2.65, 9.95, 10.24], "O85": [8.49, 11.45, 1.84], "O86": [7.21, 5.33, 2.85], "O87": [4.73, 6.52, 10.21], "O88": [10.29, 4.81, 1.15], "O89": [0.65, 2.52, 7.9], "O90": [9.53, 7.5, 5.07], "Si93": [6.96, 11.97, 9.53], "Si94": [9.92, 11.06, 1.13], "Si97": [11.06, 10.69, 7.91], "Si101": [8.55, 2.64, 3.88], "Si102": [5.9, 3.4, 5.57], "Si103": [6.39, 4.87, 1.55], "Si104": [5.76, 7.28, 11.23], "Si105": [1.85, 0.18, 4.27], "Si106": [8.36, 2.87, 8.7]}}, {"charge": "−3", "unpaired_electrons": 1, "carriers": "on or beside the defect", "formation_energy_in_r2scan_ev": 15.55, "correction_included_in_hse06_ev": 1.47, "atoms_with_most_spin": [{"atom": "O28", "spin": 0.92, "from_where_the_vacancy_was_made_angstrom": 1.7, "bonds": "La at 2.33, La at 2.49 Å"}], "unpaired_electrons_tried_in_either_method": [1], "starts": {"HSE06": 3, "r²SCAN": 16}, "largest_force_ev_per_angstrom": 0.018, "relaxed_positions_of_atoms_that_moved_over_0.15_angstrom": {"La1": [11.57, 2.0, 10.23], "La2": [5.19, 6.8, 4.01], "La5": [2.67, 5.76, 10.51], "La8": [7.73, 1.91, 0.75], "La9": [6.76, 9.45, 1.5], "La10": [2.18, 8.53, 5.7], "La11": [8.34, 9.26, 9.6], "La14": [8.79, 5.75, 10.76], "La15": [5.55, 9.32, 6.74], "La16": [11.25, 1.81, 6.39], "La18": [7.53, 0.43, 5.9], "O21": [11.8, 5.42, 4.15], "O22": [1.31, 5.12, 8.62], "O23": [5.36, 6.24, 1.62], "O28": [5.89, 5.77, 7.74], "O30": [3.37, 8.57, 3.17], "O31": [7.03, 7.72, 5.63], "O33": [7.87, 8.03, 3.1], "O35": [9.36, 2.03, 5.1], "O38": [5.6, 3.62, 1.67], "O39": [0.74, 8.33, 3.99], "O45": [0.77, 11.15, 8.28], "O48": [3.26, 2.34, 1.77], "O49": [8.75, 2.64, 2.58], "O50": [0.69, 2.62, 1.81], "O51": [6.04, 8.83, 8.96], "O52": [4.26, 7.82, 5.85], "O53": [1.57, 4.97, 1.15], "O54": [5.7, 9.39, 3.74], "O55": [9.83, 2.06, 8.35], "O58": [3.13, 5.73, 3.75], "O61": [6.61, 4.82, 11.07], "O62": [10.76, 10.85, 2.38], "O65": [8.25, 10.02, 5.07], "O67": [2.58, 0.43, 8.83], "O68": [9.37, 3.31, 10.61], "O69": [7.12, 7.81, 11.07], "O72": [5.8, 11.61, 6.34], "O73": [5.02, 9.03, -0.2], "O74": [7.82, 11.46, 8.4], "O75": [1.65, 0.49, 2.74], "O79": [3.15, 10.11, 7.48], "O80": [0.1, 8.97, 6.82], "O81": [9.69, 0.76, 11.5], "O83": [2.4, 10.04, 10.12], "O84": [10.42, 9.89, 8.97], "O85": [8.2, 11.45, 1.85], "O86": [7.83, 5.3, 1.52], "O87": [4.68, 6.82, 10.1], "O88": [10.51, 4.97, 1.05], "Si94": [9.69, 11.1, 1.25], "Si103": [6.28, 5.07, 1.08], "Si104": [5.61, 8.1, 10.39], "Si106": [8.74, 2.86, 9.19], "Si108": [1.85, 1.49, 1.52]}}, {"charge": "−4", "unpaired_electrons": 0, "lowest_of_the_charges_tried_at_fermi_levels": "above 2.82 eV", "formation_energy_in_r2scan_ev": 17.24, "correction_included_in_hse06_ev": 2.41, "unpaired_electrons_tried_in_either_method": [0], "starts": {"HSE06": 2, "r²SCAN": 9}, "largest_force_ev_per_angstrom": 0.01, "relaxed_positions_of_atoms_that_moved_over_0.15_angstrom": {"La1": [11.57, 2.0, 10.22], "La2": [5.2, 6.83, 3.98], "La3": [5.58, 4.22, 8.91], "La5": [2.63, 5.76, 10.54], "La8": [7.69, 1.89, 0.71], "La9": [6.76, 9.48, 1.48], "La10": [2.19, 8.56, 5.71], "La14": [8.79, 5.74, 10.74], "La15": [5.57, 9.32, 6.77], "La16": [11.24, 1.81, 6.38], "La18": [7.52, 0.43, 5.89], "La20": [3.94, 1.36, 6.92], "O23": [5.34, 6.22, 1.62], "O25": [5.57, 12.64, 9.24], "O26": [6.97, 2.48, 4.41], "O28": [6.15, 5.84, 7.8], "O30": [3.38, 8.58, 3.16], "O31": [7.05, 7.77, 5.61], "O32": [5.25, 1.43, 0.28], "O33": [7.83, 8.03, 3.07], "O35": [9.39, 1.97, 5.03], "O37": [2.04, 1.35, 5.24], "O38": [5.62, 3.6, 1.64], "O39": [0.77, 8.39, 3.99], "O40": [6.11, 4.91, 5.08], "O48": [3.24, 2.36, 1.76], "O49": [8.77, 2.61, 2.51], "O50": [0.67, 2.62, 1.81], "O51": [6.01, 8.86, 8.99], "O52": [4.27, 7.83, 5.86], "O53": [1.55, 4.97, 1.17], "O54": [5.7, 9.42, 3.72], "O55": [9.83, 2.02, 8.35], "O58": [3.13, 5.73, 3.75], "O61": [6.63, 4.85, 11.07], "O62": [10.76, 10.87, 2.37], "O63": [8.15, 4.17, 8.55], "O65": [8.25, 10.07, 5.0], "O67": [2.53, 0.46, 8.84], "O68": [9.36, 3.27, 10.62], "O69": [7.09, 7.81, 11.08], "O72": [5.81, 11.61, 6.33], "O73": [5.0, 9.04, -0.17], "O74": [7.83, 11.4, 8.38], "O75": [1.65, 0.52, 2.76], "O78": [2.44, 7.86, 11.78], "O79": [3.14, 10.13, 7.5], "O80": [0.1, 8.98, 6.82], "O81": [9.69, 0.74, 11.47], "O83": [2.39, 10.05, 10.13], "O84": [10.41, 9.88, 8.97], "O85": [8.2, 11.46, 1.84], "O86": [7.82, 5.31, 1.54], "O87": [4.62, 6.85, 10.13], "O90": [9.57, 7.8, 4.9], "Si94": [9.69, 11.11, 1.25], "Si98": [1.64, 8.7, 10.7], "Si103": [6.29, 5.07, 1.08], "Si104": [5.58, 8.11, 10.4], "Si106": [8.73, 2.82, 9.18], "Si108": [1.84, 1.51, 1.52]}}]}